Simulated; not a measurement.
{"formula": "Fe2O3", "space_group": "Cmcm", "property": "surface energy and band edges", "of": {"face": "(0 1 1)", "termination": "O, with O at 0.39 Å and O at 0.87 Å beneath it as cut"}, "method": {"name": "r²SCAN+U (U = 2.5 eV on Fe) on a slab, with HSE06 for the band edges that are marked so", "program": "dft", "known_error": "Magnets with a gap are untested, and on ten faces of other crystals ionisation energies were on average 0.8 eV too low in r²SCAN and 0.4 eV off in HSE06, and up to 1.7 and 1.1 too low. No slab in those tests had a U."}, "notes": ["The slab was started in the crystal's magnetic order, and no other was tried at the face.", "The band edges are the crystal's own, and leave out the face's states in the gap.", "The moments are sizes, for each element's outermost atoms, however deep those lie. Each is within a sphere whose radius is about 0.4 of its atom's shortest bond, so a change in that bond at the face changes the value by that alone.", "With a U, the d or f electrons at a face may have several states, and no other was sought.", "The slab is bare and stoichiometric. A learned potential (PET-OMat) chose its cut and starting positions, from which r²SCAN+U relaxed it, with its middle held. A reconstruction may have been missed.", "The remaining notes are on the crystal's structure and ground state.", "In our tests on oxides, the gap in r²SCAN with a U missed measured ones by 0.5 eV on average, and was about as often too wide as too narrow.", "r²SCAN+U can choose the wrong magnetic order, or give one to a crystal that really has none."], "caution": "Some of these results are doubtful; see the notes after them.", "values": {"surface_energy_J_per_m2": null, "ionisation_energy_eV": 6.97, "electron_affinity_eV": 5.41, "ionisation_energy_hse06_eV": 7.63, "electron_affinity_hse06_eV": 5.32, "gap_at_face_eV": 1.4, "filled_surface_states_above_valence_top_eV": 0.16, "tensile_surface_stress_averaged_over_directions_N_per_m": 3.1, "outer_atoms_move_out_from_slab_middle_A": {"O": -0.23}, "moment_within_spheres_of_topmost_atoms_μB": {"Fe": 3.84}, "their_moment_within_spheres_in_the_crystal_μB": {"Fe": 3.92}}, "measured": ["Measured on Fe2O3 (α, R-3c): electron affinity 4.5 eV.", "Measured on Fe2O3 (hematite (alpha, corundum type), R-3c): ionisation energy 6.6 eV (film, photoelectron spectroscopy)."], "structure": {"cell": {"a": 2.816, "b": 9.438, "c": 7.19}, "sites": [["Fe", "4a", 0, 0, 0], ["Fe", "4c", 0, 0.2461, 0.25], ["O", "4c", 0, 0.8963, 0.25], ["O", "8f", 0, 0.3616, 0.5761]], "relaxed_in": "r²SCAN+U (U = 2.5 eV on Fe)", "starting_structure": "a calculated one from the Materials Project", "slab": {"atoms": 60, "thickness_A": 17.2, "surface_cell": {"a": 2.82, "b": 11.86, "gamma": 90.0}}}, "ground_state": {"method": "r²SCAN+U", "program": "dft", "energy_above_hull_meV_per_atom": 176, "magnetic_order": "ferrimagnetic"}, "notes_on_the_results": {"notes": ["Relaxed in a learned potential, the crystal would itself distort in this face's cell. That may have lowered the surface energy by up to 0.09 J/m², so it isn't given as a value. The slab's free planes may have distorted too, so its other values are less sure.", "Relaxing forms new Fe–O bonds of 1.96 Å in place of severed ones.", "The surface stress isn't converged with thickness: a thinner slab gives 2.1 N/m.", "The cut breaks 18.0 Fe–O (2.05 to 2.14 Å) bonds per nm², besides 6.0 Fe–O (2.59 Å) contacts, for the two new faces together.", "The remaining notes are on the crystal's structure and ground state.", "The crystal lies 176 meV per atom above another structure of this formula, a measured one (COD 2101167) in space group R-3c.", "Its opposed Fe moments are equal, as in an antiferromagnet, and it counts as ferrimagnetic only because no symmetry relates their sites."]}, "run_times": {"this_property": ["The learned potential PET-OMat, first guess at the structure, which DFT may not use (10 atoms): 15 s on 4 vCPUs (AMD EPYC).", "The learned potential PET-OMat, screening and relaxations of candidate slabs, 3 runs (at most 96 atoms): from 64 s (1 face) to 4.9 min (13 faces) on 16 vCPUs, summing to 7.3 min.", "r²SCAN+U relaxation in a fixed cell (40 atoms, 12 k-points, spin-polarised, cell with vacuum, 6 steps): 2.6 min on 4 vCPUs (Intel Xeon 6975P-C).", "r²SCAN+U single point, 3 runs (spin-polarised): from 10 s (10 atoms, 144 k-points) to 52 s (40 atoms, 16 k-points, cell with vacuum) on 4 vCPUs, summing to 86 s.", "r²SCAN+U single point (10 atoms, 2,480 k-points, spin-polarised): 91 s on 16 vCPUs (AMD EPYC).", "r²SCAN+U relaxation in a fixed cell, 9 runs (spin-polarised, cell with vacuum): from 26 s (40 atoms, 12 k-points, 6 steps) to 26 min (80 atoms, 39 k-points, 10 steps) on 16 vCPUs, summing to 55 min.", "r²SCAN+U single point, 15 runs (spin-polarised): from 19 s (40 atoms, 12 k-points, cell with vacuum) to 25 min (50 atoms, 80 k-points, cell with vacuum) on 16 vCPUs, summing to 1.7 h.", "r²SCAN+U single point, 2 runs (10 atoms, spin-polarised): 17 s (256 k-points) and 23 s (192 k-points) on 4 vCPUs (Intel Xeon).", "r²SCAN+U single point with band energies, 2 runs (60 atoms, bands at 27 k-points, spin-polarised, cell with vacuum): 2.0 min (16 k-points) and 5.3 min (30 k-points) on 16 vCPUs (Intel Xeon).", "r²SCAN+U single point with band energies (10 atoms, 96 k-points, bands at 1 k-point, spin-polarised): 11 s on 4 vCPUs (Intel Xeon).", "HSE06 single point with band energies (10 atoms, 96 k-points, bands at 4 k-points, spin-polarised): 20 s on 16 vCPUs (AMD EPYC).", "HSE06 single point, 3 runs (spin-polarised, cell with vacuum): from 2.4 min (20 atoms, 64 k-points) to 4.1 min (40 atoms, 10 k-points) on 16 vCPUs (Intel Xeon), summing to 10 min.", "Together these used 49 vCPU-hours.", "These runs were for 4 cuts of its faces together."]}}